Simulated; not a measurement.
{"formula": "BaCaLaBiO6", "space_group": "P-1", "property": "elastic stiffness", "method": {"name": "r²SCAN, from the stresses under strains of about 1% with the atoms relaxed, at 0 K", "program": "dft", "known_error": "In our tests of r²SCAN on semiconductors and insulators without moments, the bulk modulus was typically 6% from the measured one (167 crystals), and the shear modulus 4%, mostly too high (57)."}, "notes": ["The constants are the independent ones, in Voigt's notation, with x along a and y in the plane of a and b.", "The first three moduli are a polycrystal's, as Hill's means of Reuss's and Voigt's bounds, and they give the sound speeds and the Debye temperature. The hydrostatic bulk modulus is a single crystal's, in the limit of zero pressure. The minimum conductivity is Cahill's estimate of what vibrations alone would carry in the same solid fully disordered, at high temperature, and isn't the crystal's.", "An elastically stable crystal can still have unstable vibrations.", "The values leave out spin–orbit coupling.", "The remaining notes are on the crystal's structure and ground state.", "The gap in r²SCAN is typically 20 to 30% too narrow, by our tests."], "values": {"bulk_modulus_GPa": 116, "shear_modulus_GPa": 44.3, "young_modulus_GPa": 118, "poisson_ratio": 0.33, "elastically_stable": true, "elastic_constants_GPa": {"C11": 172, "C12": 106, "C13": 71.7, "C22": 178, "C23": 84.9, "C33": 182, "C44": 39.8, "C55": 42.5, "C66": 61.7, "C14": 9.7, "C15": -5.9, "C16": 16.3, "C24": -9.4, "C25": -4.1, "C26": 4.7, "C34": -9.7, "C35": 0.1, "C36": 9.9, "C45": -4.9, "C46": -3.6, "C56": 6.4}, "density_g_per_cm3": 6.43, "hydrostatic_bulk_modulus_GPa": 114, "bulk_modulus_bounds_GPa": [114, 117], "shear_modulus_bounds_GPa": [41.8, 46.8], "universal_anisotropy_index": 0.62, "bulk_over_shear_modulus": 2.61, "young_moduli_along_x_y_z_GPa": [96.7, 98.0, 135], "linear_compressibilities_along_x_y_z_per_TPa": [3.22, 2.21, 3.31], "longitudinal_sound_speed_km_per_s": 5.22, "transverse_sound_speed_km_per_s": 2.62, "mean_sound_speed_km_per_s": 2.94, "debye_temperature_K": 348, "minimum_lattice_thermal_conductivity_W_per_m_K": 0.92}, "structure": {"cell": {"a": 6.027, "b": 6.125, "c": 8.689, "alpha": 90.04, "beta": 90.36, "gamma": 90.19}, "sites": [["Ba", "2i", 0.0078, 0.5381, 0.7506], ["Ca", "2i", 0.4973, 0.0349, 0.7518], ["La", "1a", 0, 0, 0], ["La", "1h", 0.5, 0.5, 0.5], ["Bi", "1b", 0, 0, 0.5], ["Bi", "1e", 0.5, 0.5, 0], ["O", "2i", 0.116, 0.0067, 0.2673], ["O", "2i", 0.1803, 0.2868, 0.537], ["O", "2i", 0.2084, 0.3183, 0.9747], ["O", "2i", 0.2884, 0.8224, 0.5674], ["O", "2i", 0.3302, 0.7935, 0.9354], ["O", "2i", 0.4331, 0.5757, 0.2336]], "relaxed_in": "r²SCAN", "starting_structure": "a calculated one from the Materials Project"}, "ground_state": {"method": "r²SCAN", "program": "dft", "energy_above_hull_meV_per_atom": 62, "magnetic_order": "none"}, "notes_on_the_results": {"notes": ["The remaining notes are on the crystal's structure and ground state.", "Another structure of this formula, one from the Materials Project in space group P4_2/nnm, lies 45 meV per atom below the crystal."]}, "run_times": {"this_property": ["r²SCAN relaxation in a fixed cell for the elastic constants, 13 runs (20 atoms, 60 k-points): from 11 s (4 steps) to 63 s (6 steps) on 16 vCPUs, summing to 6.0 min."]}}